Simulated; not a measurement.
{"defect": "a dangling bond on Si, backed by two Si and one Ge (a centre of the Pb family)", "passivant": "OH", "place": "0.9 Å into the Si₀.₇₅Ge₀.₂₅ from interface 1, strained Si₀.₇₅Ge₀.₂₅(001) under SiO₂", "stack": "SiO₂ on strained Si₀.₇₅Ge₀.₂₅(001)", "series": ["one dangling bond's passivants (at H106, a dangling bond on Si, backed by two Si and one Ge (a centre of the Pb family)) in a stack of SiO₂ on strained Si₀.₇₅Ge₀.₂₅(001), by the passivant", "OH on the dangling bonds in a stack of SiO₂ on strained Si₀.₇₅Ge₀.₂₅(001)", "OH, at the dangling bond that H106 leaves in a stack of SiO₂ on Si(001) (model 3), and in stacks of the same bonding, by the channel's share of Ge"], "model": "The clean cell has 208 atoms and is 10.9 × 10.9 Å in the plane. It repeats 18 Å of Si₀.₇₅Ge₀.₂₅ and 12 Å of amorphous SiO₂, with no vacuum. In the plane the Si₀.₇₅Ge₀.₂₅ has r²SCAN's lattice constant of Si (a = 5.444 Å). The alloy is ordered, but its atoms that bond to the film's anions are all Si, and so are those that bear H. Its band edges are those of a 16-atom cell of another order, which in r²SCAN lay within 0.06 eV (about 10% of the gap) of the mean of six random 64-atom ones. The film is one small, fully bonded network of about 2.2 g/cm³, which stands in for the glass. The channel's atoms with one, two and three bonds to O number 2, 5 and 2 at interface 1, and 2, 5 and 0 at interface 2. The cell has the bonds of a model of SiO₂ on Si(001). That is one of 48 networks that were annealed by switching bonds under a model of springs, with six H atoms on chosen sorts of site. The learned potential PET-MAD relaxed the lowest, and r²SCAN chose among eight for a low energy, a clean gap, a small field in the channel and a usual density. The cell was aged until 47 anneals and pushes with PET-MAD proposed nothing that r²SCAN put 0.01 eV lower. r²SCAN then relaxed its atoms and its period. A real interface has many local structures, and this is only one. The disorder of so small a cell leaves a built-in field of about 0.5 V/nm in the film, in HSE06, which shifts its levels with depth. The alloy's order has two planes of pure Si and two of half Ge in turn, which a trend with depth will follow. The three planes beside interface 2 have no Ge.", "method": "Plane-wave PAW DFT in our DFT code, with waves that fade out about a cutoff of 510 eV and end at 561, the one k-point (¼, ¼, ¼) and 0.01 eV of Gaussian smearing. The meta-GGA r²SCAN and the screened hybrid HSE06 each relaxed all the atoms, at a fixed lattice. The learned potential PET-MAD, which knows no charge, relaxed 10 starts of the bare defect and 50 with the passivant, and proposed their forms. Rough neutral single points, and then the relaxed states' orbitals, suggested which charges could be stable with the Fermi level between about -1.6 and 2.5 eV on HSE06's scale below. No charge past ±4 was tried, nor past ±2 in a cell that differs from the clean one only by an O atom or an added H. r²SCAN relaxed the likeliest forms, and any that were built by rule, with the charge +1, 0 or −1 when bare and 0 with the passivant. In each charge that the passivated one held, it also relaxed any new form among the lowest two that another learned potential found from those forms and 32 or more distortions. For the passivated defect that search had two rounds, whose starts and forms are counted together, repeats included. The second had more and other distortions, and handed up to twice as many forms to r²SCAN. HSE06 relaxed the lowest of them, and further starts. Each charge's lowest state was then solved again with a free spin and a search for lower electronic states. A charge counts only if it stays at the defect, and its periodic images are removed by this study's own solution of Komsa and Pasquarello's model for layered dielectrics. The single points are only of the charges that HSE06 holds. So small a cell can't show a shallow level. A layer's band edges are calculated apart, in the same functional on a k-mesh, and lined up by the potential at its inner atoms. They are the bulk material's, and lack a thin layer's confinement, though a monolayer's are those of the lone sheet. A crystal's have r²SCAN's shift from spin–orbit coupling, which nothing else has, and a glass's lie in the tails of its bands. No energy has vibrations or temperature.", "known_errors": "Against 10 measured activation energies of H₂'s reaction with dangling bonds and of the H's loss, with zero-point terms, HSE06 was 0.35 eV off on average (16% of their size). That missed our marks, but beat predicting no change between like cases. The others' mean misses were: HISS 0.36 eV (17%), r²SCAN 0.39 eV (18%). At the Si and Ge of a channel, its barriers counted from H₂ in the gas were on average 0.33 eV too low (21%), and its energies to free an H atom 0.48 eV too high (18%). Some of the measured barriers count from H₂ dissolved in the oxide, which could move that first error by 0.1 eV (6%) either way. Those are all in Si, SiGe, SiC or SiO₂, and no other material's, passivant's or step's energy was checked. r²SCAN's anharmonic X–H stretches were on average 2.6% from 12 measured ones, some of them on free surfaces. That failed our check, as it did no better between like cases than predicting no change. Against 10 measured levels of dangling bonds at Si and SiC under SiO₂, HSE06 was 0.58 eV off on average (28% of the gap). That failed our check, as it did no better between like cases than predicting no change. On Si its +1/0 levels were on average 0.31 eV too low (28%), and its 0/−1 levels 0.13 eV too high (12%). On SiC those of a C adatom over a second-layer C, which may not be the measured centre, were 2.01 eV too high (62%). Against 46 measured levels of main-group defects in bulk crystals, placed in the middle of such stacks' channels, HSE06 gave a value for 43, and was 0.13 eV off on average (7% of the gap). That missed our marks, but beat predicting no change between like cases. Against 24 measured levels of transition metals placed likewise, HSE06 was 0.18 eV off on average (13% of the gap). That passed our check. Against 9 measured levels in insulators, which are less surely assigned, HSE06 gave a value for 7, and was 0.54 eV off on average (8% of the insulator's calculated gap), mostly too low. That missed our marks, but beat predicting no change between like cases. Against 36 measured valence offsets at insulators, HSE06 was 0.73 eV off on average (36% of their size), mostly too low. That missed our marks, but beat predicting no change between like cases. HSE06's isotropic hyperfine couplings were a median of 22% from 9 measured ones. That missed our marks, but beat predicting no change between like cases. A 4×4 k-mesh moved r²SCAN's formation energies of seven defects by up to 0.03 eV (about 1%) in a stack on Si that is 12 Å wide, and a Si vacancy's by 0.18 eV (about 5%) in one of 11 Å. The search for forms had one round unless the method says two, and it can miss a lower one, above all in a glass. After one round, a harder search put some charge over 0.1 eV lower in r²SCAN in 18 of 70 random defects, by 0.55 eV on average (19% of those formation energies) and up to 1.3. After two, a third round did so in 8 of 50 others, by 0.47 eV on average (23% of those formation energies) and up to 1.0. A state with fewer than two unpaired electrons had our DFT code's light search for lower electronic states, and its standard one lowered none of 180 such states. In 139 defects, VASP's r²SCAN levels on the same structures differed by 0.02 eV on average (0.8% of the first layer's HSE06 gap). In 73 cases drawn at random, a wider search from another seed found a passivated form over 0.1 eV lower in r²SCAN for 21, by up to 3.44 eV (74% of its binding energy). In 69 cases, VASP's r²SCAN binding energy on the same structures differed by 0.03 eV on average (0.5%).", "notes": ["The stack was built round an H atom at this site, so a larger passivant may have less room than one that was there as the insulator grew.", "In each charge the search preferred forms in which the passivant stays as a cap on that atom. One with other bonds can be lower.", "Bare: At a level outside the gap of Si₀.₇₅Ge₀.₂₅, one of the two charges would in time give its carrier to those bands. It stays at the defect here, since this thin cell's gap is wider or its own atoms hold it.", "With the passivant: In HSE06 these atoms have left their sites in the clean stack, by up to 2.7 Å: in charge 0, O107. The energies and levels of such a charge include that rearrangement.", "With the passivant: No other charge was run, as no form had an orbital at the defect that could take one in that range. This cell can't show a shallow level."], "conventions": "Edges, levels and orbitals count from each functional's own valence edge of Si₀.₇₅Ge₀.₂₅, where that layer comes nearest to the bare defect. A built-in field makes that edge vary with depth, which moves any energy that changes the charge. A binding energy is what it takes to remove the passivant, and a reaction energy is negative where passivation gives energy off. An energy at an edge or at mid-gap has the Fermi level there in Si₀.₇₅Ge₀.₂₅, and each defect in its lowest held charge. Atoms keep their numbers in the clean stack, added ones follow those, and z runs across the layers. Each near atom is at its periodic image nearest the defect, so a bond may cross the cell's edge. An IAO charge is an atom's charge in our DFT code's intrinsic atomic orbitals.", "band_edges_eV": {"HSE06": {"Si₀.₇₅Ge₀.₂₅": {"valence": 0.0, "conduction": 0.91}, "amorphous SiO₂": {"valence": -3.75, "conduction": 3.73}}, "HISS": {"Si₀.₇₅Ge₀.₂₅": {"valence": 0.0, "conduction": 1.17}, "amorphous SiO₂": {"valence": -4.27, "conduction": 4.28}}, "TASK": {"Si₀.₇₅Ge₀.₂₅": {"valence": 0.0, "conduction": 0.84}, "amorphous SiO₂": {"valence": -3.57, "conduction": 4.93}}, "r²SCAN": {"Si₀.₇₅Ge₀.₂₅": {"valence": 0.0, "conduction": 0.57}, "amorphous SiO₂": {"valence": -3.15, "conduction": 3.22}}, "G₀W₀ from HSE06, in the bulk crystal, on HSE06's scale, with no like correction to the defect's levels": {"known_error": "G₀W₀'s edges aren't shown to be better than the hybrids'. It has no vertex terms or vibrations, its gap of Si is 1.41 eV, or 26% over the 1.12 measured at room temperature, and a start from r²SCAN made seven crystals' gaps 6 to 15% narrower.", "Si₀.₇₅Ge₀.₂₅": {"valence": -0.55, "conduction": 0.63}}}, "binding_energy_eV": {"against a free OH radical": {"with both in charge 0": {"HSE06": 4.91, "HISS": 5.05, "r²SCAN": 5.0}, "at the valence edge": {"HSE06": 4.91, "HISS": 5.05, "r²SCAN": 5.0}, "at mid-gap": {"HSE06": 4.91, "HISS": 5.05, "r²SCAN": 5.0}, "at the conduction edge": {"HSE06": 4.56, "HISS": 4.76, "r²SCAN": 4.77}}}, "reaction_energy_at_mid-gap_eV": {"exchanging atoms with O₂ molecules and H₂ molecules": {"HSE06": -4.52, "HISS": -4.82, "r²SCAN": -4.55}}, "effect on the gap of Si₀.₇₅Ge₀.₂₅": {"bare, it has a deep level in the gap; with the passivant, it is neutral across the gap": ["HSE06", "HISS", "r²SCAN"]}, "lowest_held_charges_as_the_Fermi_level_rises_through_that_gap": {"bare": {"HSE06": ["0", "−1"], "HISS": ["0", "−1"], "TASK": ["0", "−1"], "r²SCAN": ["0", "−1"]}, "passivated": {"HSE06": ["0"], "HISS": ["0"], "r²SCAN": ["0"]}}, "charge_transition_levels_eV": {"bare": {"+1/0": {"HSE06": -0.21, "HISS": -0.15, "TASK": -0.48, "r²SCAN": -0.28}, "0/−1": {"HSE06": 0.56, "HISS": 0.89, "TASK": 0.33, "r²SCAN": 0.33}}, "passivated": "No deep level was found."}, "agreement_of_the_functionals": {"spread_of_the_binding_energy_at_mid-gap": "0.14 eV, or 3% of HSE06's binding energy", "all_give_the_reaction_with_the_elements_one_sign": true, "all_give_one_effect_on_the_gap": true}, "bare_at_mid-gap_in_HSE06": [{"charge": "0", "net_spin_moment_mu_B": 1, "atoms": [{"atom": "Si100", "bonds_angstrom": {"Si105": 2.298, "Si92": 2.308, "Ge93": 2.385}, "bond_angles_degrees": [100.2, 113.1, 114.7], "iao_charge": -0.05, "iao_charge_in_the_clean_stack": 0.06}], "largest_move_of_a_host_atom_angstrom": {"within 5 Å": 0.05, "beyond": 0.02}, "hirshfeld_spins": {"Si100": 0.57}, "hyperfine_couplings_MHz": [{"atom": "Si100", "isotope": "Si-29", "isotropic": -293.4, "principal_values": [-430.7, -225.6, -224.0]}, {"atom": "Si84", "isotope": "Si-29", "isotropic": -26.8, "principal_values": [-37.5, -21.8, -21.2]}, {"atom": "Si105", "isotope": "Si-29", "isotropic": 18.1, "principal_values": [7.5, 22.1, 24.6]}, {"atom": "Ge103", "isotope": "Ge-73", "isotropic": -15.3, "principal_values": [-20.8, -12.8, -12.3]}], "localised_orbitals": [{"eV": 0.99, "spin": "down", "filling": 0.0, "share_on_the_near_atoms": 0.78, "largest_shares": {"Si100": 0.43}}], "included_correction_for_periodic_images_eV": 0.0}], "passivated_in_HSE06": [{"charge": "0", "net_spin_moment_mu_B": 0, "atoms": [{"atom": "O209", "bonds_angstrom": {"H210": 0.959, "Si100": 1.651}, "bond_angles_degrees": [119.6], "iao_charge": -0.82}, {"atom": "H210", "bonds_angstrom": {"O209": 0.959}, "iao_charge": 0.41}, {"atom": "Si100", "bonds_angstrom": {"O209": 1.651, "Si105": 2.303, "Si92": 2.306, "Ge93": 2.419}, "bond_angles_degrees": [101.3, 103.3, 110.7, 111.1, 115.0, 115.9], "iao_charge": 0.54, "iao_charge_in_the_clean_stack": 0.06}, {"atom": "Si89", "bonds_angstrom": {"Si97": 2.331, "Si104": 2.342, "Si86": 2.347, "Si83": 2.36}, "bond_angles_degrees": [98.0, 104.9, 105.1, 105.5, 114.3, 127.1], "iao_charge": -0.21, "iao_charge_in_the_clean_stack": 0.47}, {"atom": "O107", "bonds_angstrom": {"Si97": 1.622, "Si102": 1.629}, "bond_angles_degrees": [143.7], "iao_charge": -0.9, "iao_charge_in_the_clean_stack": -0.92}, {"atom": "Si97", "bonds_angstrom": {"O197": 1.617, "O107": 1.622, "O108": 1.622, "Si89": 2.331}, "bond_angles_degrees": [101.6, 107.2, 107.8, 111.1, 114.3, 114.7], "iao_charge": 1.47, "iao_charge_in_the_clean_stack": 1.44}, {"atom": "Si102", "bonds_angstrom": {"H109": 1.458, "O107": 1.629, "Si94": 2.296, "Ge91": 2.331}, "bond_angles_degrees": [104.0, 106.4, 107.5, 108.9, 110.3, 119.5], "iao_charge": 0.73, "iao_charge_in_the_clean_stack": 0.02}], "new_bonds_angstrom": {"Si89–Si97": 2.33, "Si100–O209": 1.65, "Si102–O107": 1.63, "O209–H210": 0.96}, "broken_bonds_angstrom": {"Si89–O107": 3.35, "Si97–Si102": 3.09}, "largest_move_of_a_host_atom_angstrom": {"within 5 Å": 2.71, "beyond": 1.18}, "included_correction_for_periodic_images_eV": 0.0, "near_atoms_angstrom": {"O209": [-0.47, 0.09, 0.01], "H210": [-0.25, 0.65, 0.76], "Si100": [0.72, -0.74, -0.77], "Si105": [2.11, -1.79, 0.74], "O108": [-1.01, 2.74, -0.74], "Si92": [-0.45, -2.13, -2.19], "Ge93": [2.3, 0.63, -1.99], "O174": [2.68, -0.49, 1.59], "O197": [-2.7, 1.49, 0.99], "Si97": [-2.52, 2.2, -0.45], "O172": [1.39, 1.31, 3.14], "O200": [1.5, -2.8, 1.89], "O190": [-2.22, -3.08, 0.5], "Si89": [-3.19, 0.68, -2.08], "Si135": [2.4, 0.06, 3.09], "Si83": [-1.81, -0.67, -3.43], "Si99": [-1.49, -3.72, -0.8], "Si82": [0.98, 2.04, -3.4], "O192": [-2.5, 0.5, 3.32], "Si138": [-3.16, 1.74, 2.52], "Si104": [-4.75, -0.5, -0.8], "O107": [-3.47, 3.51, -0.29], "Si84": [1.01, -3.38, -3.53], "Si86": [-4.48, 1.93, -3.6], "Ge91": [-3.05, -4.8, -2.22], "Si94": [5.0, 3.27, -2.33], "Si102": [-4.41, 4.55, -1.12], "H109": [-5.19, 5.37, -0.2]}}], "hydrogen's_vibrations_in_r²SCAN": {"charge": "0", "stretches_with_only_that_bond's_atoms_moving_per_cm": [{"bond": "O209–H210", "length_angstrom": 0.962, "with_H": {"harmonic": 3808, "anharmonic_fundamental": 3638}, "with_D": {"harmonic": 2773, "anharmonic_fundamental": 2681}}]}, "higher_forms_with_the_passivant": {"charge 0": {"r²SCAN": [{"eV_higher": 0.34, "net_spin_moment_mu_B": 0, "new_bonds_angstrom": {"Si100–O209": 1.64, "O209–H210": 0.97}}, {"eV_higher": 0.38, "net_spin_moment_mu_B": 0, "new_bonds_angstrom": {"Si100–O209": 1.66, "O209–H210": 0.96}}, {"eV_higher": 1.81, "net_spin_moment_mu_B": 0, "new_bonds_angstrom": {"Si97–O209": 1.78, "Si100–O209": 1.89, "O209–H210": 0.98}, "broken_bonds_angstrom": {"Si97–Si102": 3.34}}]}}, "run_times": ["r²SCAN relaxation in our DFT code, 5 runs (207 to 208 atoms): 37 to 109 s each on 16 vCPUs (AMD EPYC).", "search of the defect's forms with the learned potential PET-MAD, 3 runs (207 to 209 atoms): 158 to 274 s each on 16 vCPUs (AMD EPYC, Intel Xeon).", "r²SCAN single point with a search for lower states in our DFT code, 4 runs (207 to 208 atoms): 87 to 319 s each on 16 vCPUs (AMD EPYC).", "r²SCAN rough single points on the proposed forms in our DFT code, 5 runs (207 to 209 atoms): 15 to 99 s each on 16 vCPUs (AMD EPYC, AMD EPYC 9755, Intel Xeon 6975P-C, Intel Xeon Platinum 8488C).", "HSE06 relaxation in our DFT code, 4 runs (207 to 208 atoms): 195 to 401 s each on 16 vCPUs (AMD EPYC).", "HSE06 single point with a search for lower states in our DFT code, 2 runs (208 to 209 atoms): 28 to 34 s each on one H100.", "HSE06 single point with a search for lower states in our DFT code, 3 runs (207 atoms): 27 to 33 s each on one H200.", "HISS single point with a search for lower states in our DFT code, 4 runs (207 to 208 atoms): 46 to 58 s each on one H200.", "TASK single point with a search for lower states in our DFT code, 4 runs (207 to 208 atoms): 86 to 239 s each on 16 vCPUs (AMD EPYC).", "r²SCAN relaxation in our DFT code, 9 runs (208 to 209 atoms): 10 to 15 s each on one H100.", "relaxations with a learned potential, and not DFT, 2 runs (209 atoms): 7 to 11 s each on one shared H100.", "r²SCAN single point with a search for lower states in our DFT code (209 atoms): 10 s on one H100.", "HSE06 relaxation in our DFT code (209 atoms): 15 s on one H100.", "HISS single point with a search for lower states in our DFT code (209 atoms): 44 s on one H100.", "r²SCAN displacements of hydrogen in our DFT code (209 atoms): 337 s on 16 vCPUs (AMD EPYC 9755)."]}